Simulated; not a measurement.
{"formula": "Ga2SnI6", "space_group": "R3", "property": "effective masses", "method": {"name": "r²SCAN+rVV10 without spin–orbit coupling or phonons, as the bare bands' conductivity masses, averaged over each edge's carriers at 300 K", "program": "The DFT code and BoltzTraP2 26.3.1", "known_error": "In our tests against HSE06 with spin–orbit coupling, r²SCAN's mean masses were 8% off for the electrons of 12 semiconductors and 13% off for the holes of nine, which were mostly too light."}, "notes": ["A carrier's mass is the harmonic mean over directions.", "The distance to the next band is the least at one k-point, among the states within 0.1 eV of the edge.", "Spin–orbit coupling on its heavy atoms can change the masses markedly.", "Coordinates of k are in the reciprocal axes of the conventional cell.", "The remaining notes are on the crystal's structure and ground state.", "The gap of a halide in r²SCAN+rVV10 is typically 25 to 35% too narrow, by our tests.", "With spin–orbit coupling a gap in r²SCAN+rVV10 is usually too narrow, so it needn't be nearer the real one than the gap without."], "caution": "Some of these results are doubtful; see the notes after them.", "structure": {"cell": {"a": 7.348, "c": 23.027}, "sites": [["Ga", "3a", 0, 0, 0], ["Ga", "3a", 0, 0, 0.1035], ["Sn", "3a", 0, 0, 0.3846], ["I", "9b", 0.0004, 0.333, 0.9604], ["I", "9b", 0.0024, 0.6676, 0.1426]], "relaxed_in": "r²SCAN+rVV10", "starting_structure": "a calculated one from the Alexandria database"}, "values": {"electron_mass_mₑ": 0.98, "electron_masses_by_direction_mₑ": {"in the ab plane": 0.7, "along c": 5.3}, "electron_density_of_states_mass_mₑ": 3.7, "effective_density_of_conduction_states_at_300_K_per_cm3": 1.8e+20, "conduction_bottom_at": "near k = (0.63, −0.35, 1)", "distance_to_the_next_conduction_band_eV": 0.42, "hole_mass_mₑ": 1.2, "hole_masses_by_direction_mₑ": {"in the ab plane": 2.1, "along c": 0.64}, "hole_density_of_states_mass_mₑ": 1.6, "effective_density_of_valence_states_at_300_K_per_cm3": 4.9e+19, "valence_top_at": "zone-boundary point k = (0, 0, 1.5)", "distance_to_the_next_valence_band_eV": 0.87}, "ground_state": {"method": "r²SCAN+rVV10", "program": "dft", "energy_above_hull_meV_per_atom": 0, "magnetic_order": "none"}, "notes_on_the_results": {"notes": ["HSE06 puts the conduction bottom at zone-boundary point k = (0, 0, 1.5), so the electrons' masses may differ from these."]}, "run_times": {"this_property": ["r²SCAN+rVV10 single point with band energies, 2 runs (9 atoms, 25 k-points): 15 s (bands at 1 k-point) and 35 s (bands at 35 k-points) on 4 vCPUs (Intel Xeon).", "r²SCAN+rVV10 single point with band energies, 4 runs (9 atoms, 25 k-points): from 20 s (bands at 266 k-points) to 1.7 min (bands at 320 k-points) on 16 vCPUs, summing to 3.0 min.", "BoltzTraP2, band interpolation and Boltzmann transport (9 atoms, 3 bands, 528 irreducible k-points): 4 s on 4 vCPUs (AMD EPYC).", "Together these used 52 vCPU-minutes."]}}